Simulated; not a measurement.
{"formula": "La3NiGe2", "space_group": "Pnma", "property": "magnetic ground state among collinear orders", "method": {"name": "r²SCAN", "program": "dft", "known_error": "On metals with no moment on V to Ni or in an f shell in our tests, it told rightly whether a magnet has a net moment or is an antiferromagnet in 4 of 7, gave moments to 7 of 18 that have no magnetic order, and made weak magnets' moments several times too large. Its competing phases and elements may have used one too. Put on one zero, their energies agreed within 0.13 meV per atom in nine of ten, but about one magnetic run in fifty ended in another state."}, "notes": ["The moments are spins alone, and a site's is that within a sphere whose radius is about 0.4 of its atom's shortest bond.", "A label such as La1 counts that element's sites, in the structure's order.", "The polarisation is averaged over about 0.1 eV."], "caution": "Some of these results are doubtful; see the notes after them.", "values": {"magnetic_order": "ferromagnetic", "kind_of_order_is_decided_in_this_method": false, "net_moment_μB_per_formula_unit": 0.91, "magnetisation_T": 0.067, "site_moments_μB": {"La1": 0.08, "La2": 0.11, "La3": 0.09}, "spin_polarisation_at_fermi_level_percent": 51, "list_of_orders": [{"order": "parallel spins", "energy_meV_per_magnetic_atom": 0}, {"order": "no moments", "energy_meV_per_magnetic_atom": 17.3}]}, "structure": {"cell": {"a": 12.073, "b": 4.361, "c": 12.002}, "sites": [["La", "4c", 0.0627, 0.25, 0.1274], ["La", "4c", 0.2179, 0.25, 0.8041], ["La", "4c", 0.3848, 0.25, 0.0538], ["Ni", "4c", 0.1267, 0.25, 0.3657], ["Ge", "4c", 0.2995, 0.25, 0.4922], ["Ge", "4c", 0.4741, 0.25, 0.8107]], "relaxed_in": "r²SCAN", "starting_structure": "a calculated one from the Open Quantum Materials Database"}, "ground_state": {"method": "r²SCAN", "program": "dft", "energy_above_hull_meV_per_atom": 2}, "notes_on_the_results": {"notes": ["By their coarse meshes of k-points, the list's energies can be several meV off.", "The magnetic order is undecided, since a rougher run with opposed spins, which are slight within the atomic spheres, ended near or below parallel spins and wasn't followed up. The values are for the lowest of the other states. DFT often gives a metal weak moments that the real one lacks, so this one's may not be real.", "No state is clearly lower than this one, of those found from nine collinear starts. The list's distances and energies, per La, are from rougher runs with fewer k-points, on the structure relaxed from parallel spins. With the two compared states relaxed and with the full k-points, the best other state lies 14.8 meV per La higher. One rougher run, whose opposed spins are slight within the atomic spheres, ended 1.4 meV per La below parallel spins, and isn't counted among the other states. So their lead may be smaller."]}}